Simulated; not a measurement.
{"formula": "EuCu2Sb2", "space_group": "P4/nmm", "property": "Bader charges", "method": {"name": "r²SCAN, with Bader's analysis of the density", "program": "our DFT code", "known_error": "In our tests on over 100 crystals, our DFT code's and VASP's mean charges of an element differed by 0.01 e in the median, and by about 0.3 e at most, in perchlorates, where our DFT code's match a calculation with all the electrons."}, "notes": ["Sites are numbered by element in the order of the structure's list, and are given only where an element's atoms differ by 0.05 e or more.", "A Bader charge is not an oxidation state: in a salt it's usually smaller, and in an alloy it also counts how the atoms share the space.", "Our own script averages the atoms' charges, and gives any maximum of the density on a bond between two like atoms of a non-metal or metalloid to those atoms.", "Electrons between the atoms, as in an electride, count as an atom's unless the density has a maximum there.", "The values leave out spin–orbit coupling.", "The remaining notes are on the crystal's structure and ground state.", "r²SCAN puts Eu's filled 4f levels too high, which narrows the gap of a compound of divalent Eu or closes it, and its volume can be 5% too small.", "r²SCAN can choose the wrong magnetic order in a metal."], "caution": "The crystal's structure or ground state is in some doubt; see the notes after the results.", "values": {"mean_charges_e": {"Eu": 1.38, "Cu": -0.14, "Sb": -0.55}, "charges_of_unlike_sites_e": {"Cu1": -0.08, "Cu2": -0.2, "Sb1": -0.35, "Sb2": -0.75}, "mean_basin_volumes_Å3": {"Eu": 21.0, "Cu": 16.0, "Sb": 28.1}}, "structure": {"origin_choice": 2, "cell": {"a": 4.531, "c": 10.632}, "sites": [["Eu", "2c", 0.25, 0.25, 0.2375], ["Cu", "2a", 0.75, 0.25, 0], ["Cu", "2c", 0.25, 0.25, 0.6319], ["Sb", "2b", 0.75, 0.25, 0.5], ["Sb", "2c", 0.25, 0.25, 0.8699]], "relaxed_in": "r²SCAN", "starting_structure": "a calculated one from the Materials Project"}, "ground_state": {"method": "r²SCAN", "program": "our DFT code", "energy_above_hull_meV_per_atom": 18, "magnetic_order": "antiferromagnetic", "kind_of_order_is_decided_in_this_method": false}, "notes_on_the_results": {"notes": ["The remaining notes are on the crystal's structure and ground state.", "The magnetic order is undecided, since the lowest states are too close to rank with confidence."]}, "run_times": {"this_property": ["Our DFT code, r²SCAN single point with Bader charges (20 atoms, 256 k-points, spin-polarised): 62 s on 16 vCPUs (AMD EPYC)."]}}